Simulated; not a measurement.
{"material": "amorphous SiO₂/largely crystalline HfO₂ with an oxide layer of 75% Zr and 25% Nb", "family": "dipole layers between amorphous silica and largely crystalline hafnia", "design": {"dopant": "Nb", "codopant": "Zr", "share": 75}, "added_cations_1e14_per_cm2": {"Nb": 1.81, "Zr": 5.44}, "method": "Learned potentials made this structure. NEP89 quenched the two films, and PET-MAD relaxed them, and then, with every mass set to 25 u, melted the middle of the stack at 5000 K, held it at 3200 K for 4.5 ps, cooled it to 1400 K in 9 ps and then to 100 K, and relaxed it. r²SCAN at 500 eV (PAW, Γ point, dipole correction) then relaxed it for up to 12 steps, towards 0.12 eV/Å. Atoms tagged 0 stayed where the potentials put them, and those tagged 2 moved as one body. The undoped stacks' and crystalline oxides' values were calculated beforehand in the DFT code, with the same PAW files. A threshold shift is the vacuum step of a blank, which is the same stack with a layer of HfO₂, less this stack's.", "check_against_measurements": "This method missed its check: for six elements, differences between mean shifts were 0.32 V off, where 0.25 was allowed and predicting no change gives 0.44. That supports a large change's direction, and not its size. The other quantities are unchecked. No measured shift was compared for Nb. No measured shift was compared for Zr.", "limits": "There is no silicon channel, gate metal or fixed charge, and the layer was put at the interface by hand. The potentials have no explicit long-range electrostatics. PET-MAD's energies favour large dipoles more than r²SCAN's do, so it probably exaggerates differences between layers. The slab's free faces can set its gap. The melt's height is fixed by an assumed volume for each oxide, which the added thickness mostly repeats.", "note": "This is one small glass. Its step scatters from glass to glass by 0.6 to 1.2 V, depending on the layer, so only the mean of many is a prediction. A state's shares are as the DFT code divides it among the atoms, and another division would give other shares.", "zero_of_the_shifts": "The blank only adds HfO₂ to HfO₂, which should shift nothing, yet its vacuum step lies 0.26 ± 0.05 V from that of the stack with no layer, for an unknown cause. So the zero of these shifts is unsure by about that much, and those from the blank were mostly more negative than the measured ones. This layer's mean shift is negative from the blank and positive from the stack with no layer, so the calculation doesn't show which way it moves a threshold.", "threshold_shift_of_all_cells_V": {"mean": -0.087, "standard_error": 0.065, "cells": 128, "mean_from_the_stack_with_no_layer": 0.178}, "r2SCAN": {"vacuum_step_hafnia_less_silica_eV": -1.372, "slab_gap_eV": 3.673, "highest_filled_state_shares": {"O": 0.96, "Si": 0.0, "Hf": 0.04, "Zr": 0.0, "Nb": 0.0}, "lowest_empty_state_shares": {"O": 0.33, "Si": 0.01, "Hf": 0.04, "Zr": 0.05, "Nb": 0.56}, "threshold_shift_V": -0.05, "largest_force_left_eV_per_angstrom": 0.109, "dopants": {"Nb": {"effective_coordination_number": 4.39, "oxygen_bond_angstrom": 1.888, "share_of_its_oxygens_on_Si": 0.22, "share_of_its_oxygens_on_Hf": 0.56}, "Zr": {"effective_coordination_number": 4.8, "oxygen_bond_angstrom": 2.036, "share_of_its_oxygens_on_Si": 0.45, "share_of_its_oxygens_on_Hf": 0.36}}, "Si_O_Si_bridges": 41, "oxygens_on_one_Si": 14, "O_O_bonds": 0}, "structure_from_the_learned_potentials": {"cell_angstrom": [10.5, 10.5, 29.0], "elements": "O O Si O O O O O O Si Si O Si Si Si O O O Si O O O Si O O O Si Si O O Si O O O Si O Si O O Si O O O O O Si O Si O Si Si O O Si Si Si O O O O O Si O O O O Si Si O O O O Hf Hf O Hf O O Hf O Hf O O Hf Hf O Hf O Hf O O O O O O Hf O O O O O Hf O Hf O O Hf Hf O O Hf O O O O O O O O O Hf O O O O Hf O O Hf Hf Hf O O Hf O Hf Hf O O O O O Hf O Zr O O O O O Zr O O O O O O Nb O Zr O O O O O Zr Zr Nb Zr", "tags": "1000010001111101010001000001111010010001110111011001110010010001001010101112121211112221212222111111221111212121222121221211221211112222222211221111111111111111111111111", "positions_angstrom": [[4.989, 4.126, 9.94], [2.27, 1.735, 8.212], [4.449, 5.534, 6.015], [8.019, 7.15, 5.022], [8.524, 3.012, 6.246], [1.068, 4.7, 10.189], [5.318, 6.712, 5.274], [0.569, 9.319, 8.462], [6.514, 10.289, 7.512], [2.965, 0.808, 9.417], [0.397, 7.275, 12.223], [5.601, 8.444, 9.372], [0.67, 1.459, 11.257], [9.29, 3.96, 17.639], [6.81, 8.898, 8.33], [7.242, 10.389, 12.789], [5.598, 1.404, 5.649], [8.31, 9.053, 8.964], [6.651, 0.181, 5.914], [6.735, 7.722, 7.22], [9.37, 0.597, 7.666], [9.868, 0.578, 11.476], [8.494, 4.187, 7.359], [1.124, 5.967, 8.138], [9.398, 8.479, 6.713], [2.342, 7.92, 6.991], [1.857, 1.486, 6.624], [10.329, 3.685, 9.819], [4.305, 1.51, 10.055], [9.635, 8.241, 12.42], [7.725, 3.709, 11.662], [7.057, 4.287, 8.06], [4.43, 2.897, 12.327], [2.818, 5.676, 5.921], [5.484, 4.293, 8.404], [0.414, 4.022, 17.881], [4.62, 2.615, 6.147], [8.17, 0.663, 5.477], [8.886, 5.684, 6.943], [4.379, 7.79, 10.311], [1.755, 7.878, 12.923], [5.12, 6.743, 11.296], [1.88, 10.378, 6.392], [9.787, 0.539, 20.19], [0.474, 2.235, 9.883], [1.602, 6.194, 9.689], [4.791, 5.529, 7.61], [4.084, 4.07, 13.437], [3.751, 8.985, 11.197], [1.972, 9.331, 7.626], [1.638, 6.504, 6.671], [9.163, 3.784, 10.956], [2.755, 4.799, 12.863], [6.067, 6.113, 12.422], [9.27, 1.555, 6.342], [6.573, 7.714, 5.6], [0.707, 7.172, 10.615], [0.367, 1.914, 6.066], [4.869, 4.063, 5.415], [6.696, 2.615, 11.018], [4.868, 2.918, 7.749], [9.285, 6.987, 6.061], [3.149, 9.836, 8.618], [7.18, 5.222, 11.652], [9.59, 3.572, 8.387], [6.321, 9.27, 5.128], [5.067, 2.741, 10.833], [9.541, 9.507, 7.969], [2.053, 0.573, 10.86], [3.066, 2.214, 5.827], [3.129, 6.834, 9.694], [0.346, 6.641, 5.669], [4.96, 4.857, 19.722], [7.592, 6.754, 18.93], [0.232, 6.024, 20.236], [3.167, 0.664, 22.441], [1.81, 6.906, 18.156], [8.416, 9.756, 21.962], [4.681, 9.345, 19.918], [6.665, 7.35, 23.975], [6.782, 1.606, 18.168], [2.197, 9.259, 16.063], [6.656, 5.664, 20.393], [3.549, 1.994, 18.762], [10.166, 5.911, 22.452], [3.162, 4.537, 23.926], [8.42, 3.247, 23.548], [9.399, 1.231, 14.558], [4.918, 8.498, 23.546], [7.819, 10.388, 17.928], [1.418, 7.028, 22.16], [4.915, 1.782, 22.155], [4.917, 7.03, 22.157], [3.164, 9.788, 23.909], [10.29, 0.183, 16.917], [8.168, 9.773, 19.873], [5.526, 6.105, 18.25], [2.935, 0.882, 14.662], [6.548, 8.425, 19.829], [3.266, 8.108, 20.406], [10.165, 7.35, 23.975], [3.166, 5.911, 22.452], [5.398, 2.982, 19.155], [0.57, 0.815, 18.691], [10.456, 7.819, 16.212], [3.724, 3.634, 14.971], [6.666, 5.914, 22.449], [1.413, 7.844, 19.942], [10.17, 2.097, 23.968], [7.355, 7.576, 17.065], [8.416, 8.501, 23.547], [1.26, 9.569, 19.035], [8.421, 4.506, 21.969], [1.42, 1.781, 22.15], [1.412, 9.753, 21.962], [3.57, 0.573, 20.161], [6.669, 9.793, 23.918], [9.106, 8.208, 18.971], [4.922, 9.754, 21.963], [10.171, 4.54, 23.926], [1.453, 4.473, 19.712], [3.166, 2.094, 23.975], [3.137, 4.037, 18.268], [0.029, 5.815, 12.85], [4.912, 4.504, 21.969], [4.916, 3.247, 23.55], [4.279, 8.991, 17.96], [6.667, 4.54, 23.92], [3.934, 10.295, 15.997], [5.249, 7.62, 16.952], [8.892, 8.957, 16.74], [2.193, 1.542, 17.225], [8.415, 7.03, 22.158], [10.168, 0.662, 22.442], [6.666, 2.1, 23.971], [1.417, 8.497, 23.546], [6.666, 0.664, 22.443], [3.169, 7.348, 23.978], [10.166, 9.791, 23.917], [8.418, 1.781, 22.155], [8.299, 9.247, 14.902], [8.593, 5.247, 18.232], [1.419, 3.246, 23.548], [1.417, 4.502, 21.967], [1.013, 4.256, 13.457], [8.567, 2.62, 18.227], [0.913, 2.539, 12.44], [1.523, 5.504, 15.519], [0.951, 2.905, 15.146], [5.311, 5.106, 13.452], [9.226, 10.048, 13.036], [9.037, 3.906, 15.989], [6.661, 7.279, 13.343], [4.834, 1.064, 17.472], [5.744, 9.337, 15.898], [3.704, 7.033, 15.927], [7.88, 3.296, 13.252], [1.772, 7.326, 16.348], [6.598, 0.609, 20.101], [1.014, 0.812, 15.294], [4.312, 9.44, 13.936], [6.902, 1.987, 16.042], [3.114, 5.479, 20.338], [1.608, 2.415, 19.643], [0.818, 10.265, 13.603], [6.375, 9.115, 13.948], [2.269, 3.834, 16.355], [8.227, 2.58, 14.95], [2.703, 9.612, 12.785]]}, "structure_after_r2SCAN": {"cell_angstrom": [10.5, 10.5, 29.0], "elements": "O O Si O O O O O O Si Si O Si Si Si O O O Si O O O Si O O O Si Si O O Si O O O Si O Si O O Si O O O O O Si O Si O Si Si O O Si Si Si O O O O O Si O O O O Si Si O O O O Hf Hf O Hf O O Hf O Hf O O Hf Hf O Hf O Hf O O O O O O Hf O O O O O Hf O Hf O O Hf Hf O O Hf O O O O O O O O O Hf O O O O Hf O O Hf Hf Hf O O Hf O Hf Hf O O O O O Hf O Zr O O O O O Zr O O O O O O Nb O Zr O O O O O Zr Zr Nb Zr", "tags": "1000010001111101010001000001111010010001110111011001110010010001001010101112121211112221212222111111221111212121222121221211221211112222222211221111111111111111111111111", "positions_angstrom": [[5.04, 4.053, 9.949], [2.27, 1.735, 8.212], [4.449, 5.534, 6.015], [8.019, 7.15, 5.022], [8.524, 3.012, 6.246], [1.211, 4.518, 10.083], [5.318, 6.712, 5.274], [0.569, 9.319, 8.462], [6.514, 10.289, 7.512], [3.022, 0.799, 9.372], [0.536, 6.985, 12.273], [5.618, 8.412, 9.366], [0.708, 1.253, 11.133], [9.571, 3.467, 17.401], [6.81, 8.898, 8.33], [7.415, 10.203, 12.728], [5.598, 1.404, 5.649], [8.309, 9.049, 8.962], [6.651, 0.181, 5.914], [6.735, 7.722, 7.22], [9.37, 0.597, 7.666], [10.027, 0.197, 11.265], [8.494, 4.187, 7.359], [1.124, 5.967, 8.138], [9.398, 8.479, 6.713], [2.342, 7.92, 6.991], [1.857, 1.486, 6.624], [10.4, 3.579, 9.776], [4.429, 1.414, 9.926], [9.76, 7.943, 12.408], [7.821, 3.53, 11.552], [7.057, 4.287, 8.06], [4.698, 2.64, 12.254], [2.818, 5.676, 5.921], [5.484, 4.293, 8.404], [0.692, 3.498, 17.664], [4.62, 2.615, 6.147], [8.17, 0.663, 5.477], [8.886, 5.684, 6.943], [4.436, 7.66, 10.266], [1.873, 7.525, 13.066], [5.244, 6.682, 11.268], [1.88, 10.378, 6.392], [10.094, -0.059, 19.958], [0.414, 2.081, 9.807], [1.713, 6.044, 9.661], [4.791, 5.529, 7.61], [4.226, 3.774, 13.336], [3.702, 8.801, 11.13], [1.972, 9.331, 7.626], [1.638, 6.504, 6.671], [9.291, 3.714, 10.955], [2.824, 4.344, 12.766], [6.145, 5.918, 12.346], [9.27, 1.555, 6.342], [6.573, 7.714, 5.6], [0.89, 6.981, 10.675], [0.367, 1.914, 6.066], [4.869, 4.063, 5.415], [6.854, 2.462, 10.781], [4.868, 2.918, 7.749], [9.285, 6.987, 6.061], [3.149, 9.836, 8.618], [7.208, 5.012, 11.545], [9.59, 3.572, 8.387], [6.321, 9.27, 5.128], [5.219, 2.599, 10.714], [9.541, 9.507, 7.969], [2.171, 0.559, 10.791], [3.066, 2.214, 5.827], [3.247, 6.652, 9.638], [0.346, 6.641, 5.669], [5.219, 4.345, 19.471], [7.816, 6.229, 18.651], [0.503, 5.418, 20.0], [3.45, 0.047, 22.197], [2.11, 6.34, 17.857], [8.699, 9.139, 21.718], [4.991, 8.83, 19.643], [6.948, 6.734, 23.732], [7.07, 1.105, 17.983], [2.406, 8.801, 15.846], [6.922, 5.107, 20.127], [3.85, 1.458, 18.577], [10.449, 5.295, 22.208], [3.445, 3.921, 23.682], [8.702, 2.63, 23.305], [9.582, 0.921, 14.444], [5.2, 7.882, 23.303], [8.087, 9.89, 17.72], [1.7, 6.411, 21.916], [5.198, 1.166, 21.912], [5.2, 6.413, 21.914], [3.447, 9.171, 23.665], [10.556, -0.32, 16.776], [8.446, 9.214, 19.64], [5.758, 5.579, 17.974], [3.11, 0.409, 14.446], [6.817, 7.879, 19.587], [3.624, 7.556, 20.171], [10.448, 6.733, 23.731], [3.449, 5.294, 22.209], [5.684, 2.465, 18.955], [0.942, 0.157, 18.526], [10.682, 7.328, 15.968], [4.001, 3.275, 14.874], [6.948, 5.297, 22.206], [1.798, 7.177, 19.712], [10.453, 1.481, 23.725], [7.59, 7.059, 16.785], [8.699, 7.885, 23.303], [1.549, 8.882, 18.82], [8.704, 3.889, 21.726], [1.703, 1.165, 21.906], [1.695, 9.137, 21.718], [3.809, 0.009, 19.939], [6.952, 9.177, 23.675], [9.327, 7.665, 18.698], [5.205, 9.138, 21.719], [10.454, 3.923, 23.683], [1.713, 3.876, 19.525], [3.449, 1.477, 23.732], [3.417, 3.49, 18.098], [0.126, 5.515, 12.82], [5.195, 3.887, 21.726], [5.199, 2.63, 23.307], [4.487, 8.395, 17.72], [6.95, 3.924, 23.677], [4.132, 9.851, 15.866], [5.478, 7.087, 16.649], [9.123, 8.452, 16.53], [2.565, 0.865, 17.036], [8.698, 6.414, 21.914], [10.451, 0.046, 22.199], [6.949, 1.484, 23.728], [1.7, 7.881, 23.303], [6.949, 0.048, 22.2], [3.452, 6.731, 23.734], [10.449, 9.175, 23.674], [8.701, 1.165, 21.912], [8.508, 8.933, 14.754], [8.896, 4.764, 17.991], [1.702, 2.63, 23.304], [1.7, 3.886, 21.723], [1.071, 3.936, 13.429], [8.826, 2.145, 17.982], [0.814, 2.253, 12.397], [1.713, 5.051, 15.296], [1.25, 2.474, 15.072], [5.326, 4.945, 13.346], [9.389, 9.79, 12.888], [9.296, 3.469, 15.746], [6.857, 6.979, 13.31], [5.147, 0.479, 17.366], [5.968, 8.908, 15.778], [3.917, 6.554, 15.621], [7.93, 3.023, 13.114], [2.005, 6.899, 16.08], [6.864, 0.037, 19.903], [1.2, 0.432, 15.186], [4.536, 9.04, 13.837], [7.049, 1.604, 15.897], [3.354, 4.967, 20.098], [1.892, 1.836, 19.41], [0.936, 9.943, 13.492], [6.589, 8.837, 13.835], [2.527, 3.472, 16.212], [8.332, 2.206, 14.756], [2.833, 9.29, 12.835]]}, "run_times": ["melt and quench of 2 cells with the learned potential PET-MAD, 64 runs (169 atoms): 2,537 to 5,374 s each on 4 vCPUs (AMD EPYC, Intel Xeon).", "r²SCAN relaxation, 128 runs (169 atoms): 93 to 1,081 s each on 16 vCPUs (AMD EPYC, Intel Xeon).", "HSE06 single point, 4 runs (169 atoms): 486 to 819 s each on 16 vCPUs (AMD EPYC, Intel Xeon)."]}